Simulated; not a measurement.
{"fragment": "Co(EtCp)2", "formula": "CoC14H18", "covered_by": "N(CH3)2*, 4 in the cell, or 2.7 a nm²", "abbreviations": {"EtCp": "ethylcyclopentadienyl, C7H9"}, "face": "CoSi₂(111)", "about": "Part of a network of reactions for the thermal atomic layer deposition of CoSi2 on itself. The slab was cut from the crystal at rev-vdW-DF2's lattice (a = 5.349 Å), and is 10.7 Å thick, with its lowest 50% of atoms held and Si outermost. In rev-vdW-DF2 it had the lowest surface energy of 18 endings of 9 low-index faces that aren't polar, each in its smallest cell, at chemical potentials midway between those of the film's equilibria with its two neighbouring solids. In rev-vdW-DF2's tests of this slab with Cl, CO and an adatom, a finer k-mesh than the energies' moved an energy of adsorption by up to 0.02 eV (1.6%), a wider cell (where the site was the same) by 0.01 eV (1.2%), and more held layers by 0.09 eV (7.5%), where the percentages are of those energies' mean size.", "method": "Plane-wave PAW DFT in our DFT code. rev-vdW-DF2 made the structures and vibrations, from starts that learned potentials proposed, and r²SCAN+rVV10, optB88-vdW and RPBE are single points on those structures. optB88-vdW is close kin to rev-vdW-DF2, so their agreement shows little. RPBE has no dispersion, so it binds large fragments too weakly, to the slab and to each other. A star marks what is adsorbed. Energies are electronic, with no zero-point energy unless they say so. PET-MAD ran with D3 dispersion. The slab is Co48Si96, with its lowest 72 atoms held, in a cell of 1.49 nm² by 32.5 Å, with a dipole correction. Its k-mesh is 2×2 shifted for structures and 3×3 shifted for energies, which are extrapolated from a Gaussian smearing of 0.2 eV. Each energy had a search for lower electronic states. rev-vdW-DF2's also tested for a magnet, and the other methods have spin only where it found one. In a bond or a structure the slab's atoms are marked (s) and the layer's (l), and z is from the slab's highest atom under the layer alone. Atoms count as bonded within 1.22 times the sum of their covalent radii plus 0.1 Å, and hollows of different stacking aren't told apart. Wavenumbers are with the slab held still, so by the reduced mass the stretch of a bond to one of its atoms is too low, by up to about half where that atom is much the lighter. The layer is held still too, so the stretch of a heavy atom's bond to one of its light atoms can be several times too low. The layer's copies are spectators, and whatever the equation names is added to them. Every structure has that same count, which stay whole on the slab but are arranged anew, and its energy is taken against the layer alone, as its own search arranged it, which needn't be the lowest way. What is added can squeeze the spectators into the rest of a small cell, which can cost more than on a wide face at this coverage. Only a metal atom that is added, bare or in a complex, may bond to spectators, and not if one of its ligands is their like. Any other bond to one counts as another species, and so as another step. Whether such a layer would form, or last at a process's temperature, isn't tested here.", "the_layer_alone_in_rev-vdW-DF2": {"copies_by_their_bonds": {"N to 1 Co and 1 Si": 4}}, "known_errors": ["Against 9 binding energies of H, O and small molecules on Ru, Rh and Ir, derived from measurements, the mean absolute error was 0.33 eV (29% of the mean size) in rev-vdW-DF2, 0.49 (43%) in r²SCAN+rVV10, 0.33 (29%) in optB88-vdW and 0.29 (25%) in RPBE. In rev-vdW-DF2, all of them were too strong. RPBE's error is mostly that of NH₃ and two alkanes, which it binds too weakly or not at all. In rev-vdW-DF2, 7 differences between them of over 0.2 eV (0.61 on average) were 25% off, and 100% had the right sign. So rev-vdW-DF2 missed our pass mark (0.2 eV and 25%, with differences under 50% off and 85% right in sign). Trends between faces are barely tested. No measured case had a halogen, a precursor or a large ligand, or was on Mo or a compound.", "In all 26 whole reactions that were checked against tabulated enthalpies (of metal halides, carbonyls and RuO₄), all four methods put the way from the gaseous precursor to the film too far uphill, by a mean 1.6 to 1.9 eV a molecule (47% to 57% of the mean size). Their spread doesn't show this error, and how it's shared among the steps is unknown.", "That check is of clean faces. Among spectators only two values were checked, water's binding among O on Ru and CO's barrier to burning among O on Rh (with 0.44 of a layer, against the measured 0.5), and the mean absolute error was 0.18 eV (20% of the mean size) in rev-vdW-DF2, 0.33 (37%) in r²SCAN+rVV10, 0.18 (21%) in optB88-vdW and 0.27 (30%) in RPBE. These are too few for a pass.", "A lower arrangement may exist. A fragment that is no step's reactant has seldom had such a start.", "Of 161 random states and tops on covered faces, a search twice as long from another seed found one lower by over 0.1 eV for 29 (18%), by 1.12 eV at most, and only a higher one for 25. It found one for 1 of the 2 that had none.", "In 14 random cases with no spin in the narrower cells, VASP's r²SCAN+rVV10 gave the saddles' heights over their two ends within 0.008 eV of this program's on average (1.0% of their mean size), and 0.04 eV at worst."], "search": "The learned potential PET-MAD relaxed 56 starts, and then 32 changes to the lowest. The starts brought the free molecule down onto the layer or into a hole in it, or took its poses from the clean face, so a lower form may lie behind a barrier. Another learned potential relaxed the lowest again. DFT relaxed 3 of the proposed structures.", "reaction": "Co(EtCp)2(g) → Co(EtCp)2*", "its_energy_eV": {"covered": {"rev-vdW-DF2": -1.39, "r²SCAN+rVV10": -1.47, "optB88-vdW": -1.65, "RPBE": 0.59, "range": "2.24 eV, 176% of their mean size (0.26 eV without RPBE)", "signs": "differ, but only by RPBE's"}, "clean": {"rev-vdW-DF2": -1.85, "r²SCAN+rVV10": -1.96, "optB88-vdW": -1.95, "RPBE": -0.57}}, "rise_from_the_clean_face_eV": {"rev-vdW-DF2": 0.46, "r²SCAN+rVV10": 0.49, "optB88-vdW": 0.3, "RPBE": 1.15, "range": "0.85 eV, 142% of their mean size (0.19 eV without RPBE)", "signs": "agree"}, "in_rev-vdW-DF2": {"bonded": "it lies clear of the slab", "bonded_on_the_clean_face": "no bond to the slab", "bonds_to_the_slab_Å": "none, and the nearest contact is 2.87 Å", "own_bonds_Å": {"C2–C6": 1.53, "Co1–C9": 2.07, "C6–C9": 1.5, "Co1–C10": 2.06, "C9–C10": 1.44, "Co1–C12": 2.05, "C10–C12": 1.43, "Co1–C14": 2.05, "C12–C14": 1.44, "Co1–C16": 2.08, "C9–C16": 1.44, "C14–C16": 1.43, "C18–C22": 1.53, "Co1–C25": 2.07, "C22–C25": 1.5, "Co1–C26": 2.06, "C25–C26": 1.43, "Co1–C28": 2.05, "C26–C28": 1.43, "Co1–C30": 2.07, "C28–C30": 1.43, "Co1–C32": 2.06, "C25–C32": 1.44, "C30–C32": 1.43}, "bader_charge_e": 0.34, "bader_charges_e": {"Co1": 0.7, "C2": 0.02, "C6": 0.07, "C9": -0.09, "C10": -0.12, "C12": -0.11, "C14": -0.11, "C16": -0.11, "C18": 0.03, "C22": 0.07, "C25": -0.09, "C26": -0.12, "C28": -0.11, "C30": -0.1, "C32": -0.11}, "work_function_eV": {"the_layer_alone": 3.52, "with_it": 2.63}, "moment_of_the_cell_μB": 0.44, "wavenumbers_cm-1": "38 38 49 54 60 66 71 101 109 130 137 163 194 228 237 241 265 292 307 318 354 377 398 405 425 442 471 575 581 629 633 759 765 782 793 803 810 821 833 850 862 869 886 903 907 968 971 1012 1016 1026 1032 1033 1034 1047 1052 1056 1060 1189 1191 1213 1222 1244 1247 1284 1295 1329 1332 1348 1350 1365 1366 1386 1388 1421 1422 1437 1437 1449 1451 1458 1459 2894 2900 2936 2937 2943 2947 2999 3001 3010 3018 3074 3088 3096 3108 3120 3122 3134 3136", "to_the_nearest_spectators_Å": ["H3–H(l) 2.22", "H5–H(l) 2.29", "H15–H(l) 2.30"], "structure_Å": "Co1 0.00 0.00 4.26; C2 -1.87 -3.19 3.87; H3 -2.45 -2.25 3.85; H4 -2.55 -4.00 4.17; H5 -1.54 -3.38 2.84; C6 -0.70 -3.09 4.85; H7 -0.17 -4.06 4.88; H8 -1.07 -2.91 5.87; C9 0.31 -2.03 4.50; C10 1.10 -1.28 5.44; H11 1.01 -1.35 6.53; C12 1.96 -0.41 4.71; H13 2.65 0.31 5.14; C14 1.71 -0.62 3.31; H15 2.16 -0.08 2.48; C16 0.71 -1.63 3.18; H17 0.28 -1.96 2.24; C18 1.85 3.23 3.79; H19 1.47 3.45 2.78; H20 2.44 2.31 3.72; H21 2.52 4.06 4.08; C22 0.72 3.09 4.81; H23 0.18 4.06 4.89; H24 1.13 2.90 5.82; C25 -0.29 2.04 4.49; C26 -1.09 1.30 5.43; H27 -1.02 1.37 6.51; C28 -1.96 0.43 4.69; H29 -2.66 -0.28 5.13; C30 -1.72 0.64 3.29; H31 -2.19 0.11 2.46; C32 -0.69 1.61 3.17; H33 -0.27 1.94 2.23; H(l) -4.37 -2.43 2.76; H(l) 0.09 -4.99 2.75; H(l) 4.29 -0.12 1.61"}, "doubts": ["Some of these results are doubtful; see the notes after them."], "notes_on_the_results": {"doubts": ["Co(EtCp)2* on the clean face has no bond to the surface, but a Bader charge of +0.62 e in rev-vdW-DF2. The energy of such a transfer of charge depends on the cell's area, and these functionals tend to overstate it."]}, "run_times": ["a search for a fragment's layers with the learned potential PET-MAD (234 atoms): 5,157 s on 16 vCPUs (AMD EPYC).", "anneals by molecular dynamics, and relaxations with a learned potential, and not DFT (180 atoms): 103 s on one shared H100.", "relaxations with a learned potential, and not DFT, 2 runs (180 to 213 atoms): 1 to 3 s each on one shared H100.", "rev-vdW-DF2 relaxation of a slab in our DFT code, 7 runs (180 to 213 atoms): 101 to 1,587 s each on 16 vCPUs (AMD EPYC, Intel Xeon).", "rev-vdW-DF2 single point on a slab in our DFT code, with a search for lower electronic states, 3 runs (180 atoms): 67 to 1,001 s each on 16 vCPUs (AMD EPYC).", "a search for a fragment's poses with the learned potential PET-MAD (177 atoms): 1,733 s on 16 vCPUs (AMD EPYC).", "a search for a fragment's poses among spectators with the learned potential PET-MAD (213 atoms): 947 s on 16 vCPUs (AMD EPYC).", "r²SCAN+rVV10 single point on a slab in our DFT code, with a search for lower electronic states (180 atoms): 1,462 s on 16 vCPUs (Intel Xeon).", "optB88-vdW single point on a slab in our DFT code, with a search for lower electronic states (180 atoms): 148 s on 16 vCPUs (Intel Xeon).", "RPBE single point on a slab in our DFT code, with a search for lower electronic states (180 atoms): 136 s on 16 vCPUs (Intel Xeon).", "rev-vdW-DF2 single point on a slab in our DFT code, with a search for lower electronic states (213 atoms): 434 s on 32 vCPUs (AMD EPYC).", "rev-vdW-DF2 force constants of an adsorbate by finite differences in our DFT code, 6 runs (213 atoms): 2,090 to 7,759 s each on 16 vCPUs (AMD EPYC, Intel Xeon).", "r²SCAN+rVV10 single point on a slab in our DFT code, with a search for lower electronic states (213 atoms): 572 s on 32 vCPUs (AMD EPYC).", "optB88-vdW single point on a slab in our DFT code, with a search for lower electronic states (213 atoms): 435 s on 32 vCPUs (AMD EPYC).", "RPBE single point on a slab in our DFT code, with a search for lower electronic states (213 atoms): 354 s on 32 vCPUs (AMD EPYC)."]}